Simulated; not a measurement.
{"material": "amorphous Si₅₀N₃₃C₁₇ at 2.938 g/cm³", "family": "covalent amorphous films", "design": {"base": "Si", "second": "N", "second_percent": 33, "third": "C", "third_percent": 17, "fourth": null, "fourth_percent": 0, "packing": 105}, "nominal_atomic_percent": {"C": 17.0, "N": 33.0, "Si": 50.0}, "method": "One cell of this glass, which learned potentials quenched from the melt and DFT then relaxed. One cell's values scatter about the glass's. Springs hindered gas molecules from forming while it was hot, and where there is Si they also hinder any O from bonding to C or H. The density is an input. So fast a quench leaves far more dangling bonds than a real film has, and the composition may really crystallise or unmix. VASP then calculated the cells in r²SCAN+rVV10 at one k-point, without spin. A cell counts as relaxed if no force is over 0.15 eV/Å. A learned potential proposes how the ions follow a strain or a field, and directions in which it slides are pinned. That can leave one cell's modulus a fifth too high. The moduli are Voigt's averages, an upper bound. Neighbours are counted within 0.4 Å of the sum of their covalent radii but not across four-membered rings, and their means are over the atoms other than hydrogen. The mean bond length averages each kind of bond's median, and leaves out bonds to hydrogen. The formation energy is from the elements' crystals and molecules, whose runs had their own cutoff and k-meshes, with no correction. The electrons' responses are plain r²SCAN's. The spectrum is of independent electrons on a finer mesh, with the empty bands raised by HSE06's shift. The index is at 633 nm, from ε∞ in a finite field, with that spectrum's dispersion. A defect's absorption can pull a cell's index below √ε∞.", "check_against_measurements": {"summary": "Against measurements on deposited films, at their measured densities, this method's mean error, and its root-mean-square error in a change, were: Young's modulus 15% high and 31% (9 cases, and 4 with no value); index 31% high and 76% (10 cases, and 7 with no value); dielectric constant κ 4% low and 23% (13 cases, and 1 with no value). Over amorphous materials of all sorts, they were 1% high and 2% for 50 bond lengths, and 1% high and 13% for 53 coordination numbers. The index did no better than predicting no change. No formation energy or thermal conductivity was compared.", "properties": {"Young's modulus": {"bar": "missed, with an error in a change of 31%, against a bar of 22% and 143% for predicting no change", "least_change_taken_as_resolved": "37%"}, "dielectric constant κ": {"bar": "missed, with an error in a change of 23%, against a bar of 15% and 40% for predicting no change", "least_change_taken_as_resolved": "27%"}, "mean bond length": {"bar": "missed, with an error in a change of 2.7% among films, against a bar of 2% and 22% for predicting no change", "least_change_taken_as_resolved": "4%"}, "mean coordination number": {"bar": "missed, with an error in a change of 13% (15% among films), against a bar of 10% and 69% for predicting no change", "least_change_taken_as_resolved": "17%"}}, "failed": {"refractive index": "an error in a change of 76%, against a bar of 3.5% and 18% for predicting no change"}}, "atoms_in_the_cell": {"C": 17, "N": 34, "Si": 51}, "density_g_per_cm3": 2.938, "youngs_modulus_gpa": 265.849, "mean_coordination": 3.686, "mean_bond_length_angstrom": 1.866, "formation_energy_ev_per_atom": -0.519, "pressure_gpa": -5.34, "bulk_modulus_gpa": 148.65, "shear_modulus_gpa": 110.592, "failures": [], "structure_from_the_learned_potential": {"cubic_cell_side_angstrom": 10.609, "positions_angstrom": {"C": [[1.981, 0.327, 0.187], [4.841, 4.275, 7.838], [4.045, 8.407, 5.797], [1.965, 7.876, 0.084], [7.602, 5.644, 3.905], [0.622, 3.335, 1.017], [6.697, 2.003, 8.545], [2.519, 3.334, 6.088], [9.728, 3.902, 5.061], [8.583, 3.456, 9.894], [10.603, 5.783, 9.481], [8.262, 9.816, 2.708], [2.65, 0.33, 5.154], [3.007, 4.972, 10.408], [9.958, 8.846, 0.004], [4.627, 5.603, 5.025], [10.122, 10.579, 5.367]], "N": [[9.409, 0.58, 8.682], [1.214, 0.844, 2.65], [5.126, 1.646, 6.026], [6.89, 3.697, 5.957], [5.403, 10.351, 3.938], [7.818, 7.446, 1.369], [5.907, 7.769, 3.466], [7.676, 1.574, 4.383], [6.799, 1.419, 1.52], [4.902, 0.361, 10.178], [9.072, 2.221, 6.987], [3.044, 6.687, 2.317], [8.944, 8.887, 7.457], [3.225, 2.222, 8.885], [8.523, 3.462, 2.345], [6.175, 9.853, 7.689], [3.078, 4.308, 2.768], [3.353, 10.115, 8.075], [10.571, 5.464, 2.925], [5.21, 3.12, 0.065], [9.73, 7.613, 4.949], [5.756, 3.305, 3.367], [1.274, 8.751, 6.571], [7.498, 10.021, 10.217], [1.152, 3.82, 8.515], [5.545, 5.67, 1.617], [3.943, 1.545, 1.975], [1.18, 1.063, 7.408], [1.845, 6.677, 4.648], [3.083, 9.386, 2.685], [2.471, 6.113, 7.247], [9.537, 1.278, 0.921], [6.93, 7.648, 5.988], [0.389, 8.122, 2.536]], "Si": [[6.599, 8.523, 0.494], [9.07, 9.599, 9.175], [2.701, 0.295, 1.929], [0.31, 6.957, 3.811], [8.126, 0.335, 1.183], [8.275, 6.656, 5.4], [10.117, 0.889, 7.076], [4.042, 3.659, 9.474], [3.77, 9.709, 4.321], [3.547, 1.978, 5.261], [9.371, 3.033, 0.885], [3.17, 5.866, 3.808], [1.174, 4.111, 2.694], [1.105, 9.457, 9.913], [0.661, 1.395, 1.097], [1.989, 2.573, 7.721], [5.424, 7.366, 5.092], [5.846, 2.848, 7.106], [5.291, 7.432, 9.33], [6.694, 6.533, 2.466], [1.184, 4.4, 10.169], [8.853, 5.061, 8.86], [4.065, 2.804, 3.19], [0.273, 7.294, 10.326], [7.162, 2.491, 2.827], [10.209, 8.844, 6.108], [0.881, 3.162, 4.819], [6.308, 5.417, 8.636], [8.363, 2.862, 5.61], [9.336, 8.449, 1.765], [6.172, 4.539, 4.568], [3.181, 6.747, 9.882], [5.199, 1.574, 0.799], [9.119, 4.652, 3.482], [8.548, 10.53, 4.419], [2.13, 8.082, 1.938], [2.132, 10.317, 6.846], [2.377, 7.487, 6.116], [3.614, 4.873, 6.569], [0.989, 0.869, 4.384], [9.528, 5.122, 6.591], [3.316, 0.599, 9.469], [6.226, 0.663, 5.13], [4.624, 8.994, 7.608], [6.32, 9.284, 2.783], [6.277, 0.29, 9.093], [7.397, 9.172, 6.656], [3.92, 5.436, 1.444], [0.879, 5.407, 7.775], [6.685, 3.496, 9.814], [8.513, 2.07, 8.604]]}}, "structure_relaxed_by_dft": {"cubic_cell_side_angstrom": 10.609, "positions_angstrom": {"C": [[1.978, 0.333, 0.203], [4.761, 4.253, 7.83], [4.031, 8.395, 5.802], [2.007, 7.91, 0.03], [7.592, 5.657, 3.914], [0.623, 3.33, 1.032], [6.699, 1.993, 8.529], [2.46, 3.343, 6.072], [9.706, 3.928, 5.118], [8.578, 3.491, 9.918], [0.065, 5.778, 9.572], [8.296, 9.805, 2.648], [2.667, 0.333, 5.159], [3.027, 4.967, 10.402], [9.945, 8.829, 10.589], [4.628, 5.594, 5.034], [10.194, 0.007, 5.32]], "N": [[9.453, 0.61, 8.724], [1.22, 0.852, 2.665], [5.058, 1.7, 6.034], [6.89, 3.677, 5.95], [5.427, 10.339, 3.951], [7.843, 7.427, 1.381], [5.87, 7.747, 3.43], [7.678, 1.502, 4.428], [6.803, 1.403, 1.532], [4.902, 0.37, 10.197], [9.071, 2.199, 6.993], [3.063, 6.684, 2.298], [8.931, 9.024, 7.373], [3.201, 2.208, 8.895], [8.535, 3.415, 2.413], [6.173, 9.727, 7.838], [3.074, 4.304, 2.774], [3.344, 10.094, 8.096], [10.582, 5.433, 2.929], [5.234, 3.126, 0.032], [9.756, 7.587, 4.926], [5.759, 3.296, 3.372], [1.271, 8.75, 6.533], [7.52, 10.02, 10.229], [1.137, 3.811, 8.515], [5.57, 5.644, 1.571], [3.943, 1.559, 1.965], [1.184, 1.057, 7.386], [1.86, 6.671, 4.621], [3.083, 9.383, 2.687], [2.436, 6.108, 7.239], [9.539, 1.283, 0.925], [6.932, 7.76, 5.916], [0.386, 8.053, 2.45]], "Si": [[6.637, 8.498, 0.47], [9.09, 9.605, 9.126], [2.704, 0.294, 1.935], [0.326, 6.933, 3.785], [8.134, 0.325, 1.159], [8.248, 6.717, 5.396], [10.114, 0.866, 7.081], [4.029, 3.655, 9.458], [3.788, 9.703, 4.331], [3.52, 1.987, 5.269], [9.354, 3.039, 0.906], [3.196, 5.874, 3.797], [1.174, 4.079, 2.697], [1.099, 9.523, 9.895], [0.656, 1.402, 1.109], [1.971, 2.566, 7.727], [5.431, 7.377, 5.088], [5.813, 2.854, 7.107], [5.336, 7.358, 9.34], [6.693, 6.517, 2.449], [1.217, 4.388, 10.184], [8.824, 5.224, 9.029], [4.073, 2.804, 3.187], [0.322, 7.328, 10.335], [7.166, 2.425, 2.886], [10.193, 8.877, 6.061], [0.857, 3.171, 4.866], [6.318, 5.43, 8.45], [8.348, 2.813, 5.614], [9.314, 8.455, 1.75], [6.172, 4.534, 4.581], [3.238, 6.765, 9.871], [5.216, 1.592, 0.795], [9.109, 4.652, 3.512], [8.589, 10.431, 4.403], [2.161, 8.081, 1.891], [2.135, 10.298, 6.854], [2.362, 7.474, 6.107], [3.568, 4.862, 6.575], [1.003, 0.874, 4.405], [9.416, 5.153, 6.681], [3.32, 0.594, 9.477], [6.203, 0.581, 5.291], [4.616, 8.945, 7.65], [6.328, 9.277, 2.801], [6.272, 0.266, 9.107], [7.348, 9.397, 6.477], [3.935, 5.438, 1.403], [0.834, 5.412, 7.809], [6.689, 3.535, 9.751], [8.525, 2.089, 8.623]]}}, "run_times": ["melt and quenches on learned NEPs in LAMMPS, and an anneal on PET-MAD-S 1.6, 6 runs (98 to 102 atoms): 3,416 to 3,981 s each on 4 vCPUs (AMD EPYC, Intel Xeon).", "r²SCAN+rVV10 relaxation in VASP, 6 runs (98 to 102 atoms): 373 to 802 s each on 16 vCPUs (AMD EPYC, Intel Xeon).", "r²SCAN response to a field in VASP, with no result: 51 s on 16 vCPUs (Intel Xeon).", "r²SCAN+rVV10 elastic constants in VASP, 6 runs (98 to 102 atoms): 651 to 1,404 s each on 16 vCPUs (AMD EPYC, Intel Xeon).", "HSE06 levels in VASP, 4 runs (98 to 102 atoms): 91 to 113 s each on 16 vCPUs (AMD EPYC).", "r²SCAN optical spectrum in VASP, 4 runs (98 to 102 atoms): 395 to 549 s each on 16 vCPUs (AMD EPYC, Intel Xeon).", "r²SCAN response to a field in VASP, 3 runs (98 to 102 atoms): 1,092 to 1,552 s each on 16 vCPUs (AMD EPYC).", "r²SCAN+rVV10 force constants in VASP, 3 runs (98 to 102 atoms): 563 to 725 s each on 16 vCPUs (AMD EPYC, Intel Xeon)."]}